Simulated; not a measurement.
{"formula": "BaCeAlS4", "space_group": "P2_1/m", "property": "relaxed structure and formation energy", "method": {"name": "r²SCAN+rVV10", "program": "dft", "known_error": "On compounds with a large volume per atom in our tests, it missed measured formation enthalpies by 0.06 eV per atom and volumes by 1.7% on average. Its competing phases and elements may have used any of our builds. Put on one zero, their energies agreed within 0.13 meV per atom in nine of ten, but about one magnetic run in fifty ended in another state."}, "notes": ["A learned potential took the relaxation's first steps, and DFT finished it. No distortion of lower symmetry was looked for, except any that an order of spins or orbitals brings, so the crystal may be unstable against one.", "The hull is built from a list of measured and predicted phases of these elements, in the same method. Most of those were relaxed by a learned potential and then loosely by DFT, which in a few left the potential's cell as it was.", "A label such as S1 counts that element's sites, in the structure's order.", "The formation energy is relative to bcc Ba, fcc Ce, fcc Al and orthorhombic S₈.", "Our list of phases has no other structure of this formula, so none was compared.", "r²SCAN leaves the 4f electron of trivalent Ce at the Fermi level, which can make an insulator a metal. A partly filled 4f shell has several states in r²SCAN, and a calculation can end in one that is up to 0.1 eV per atom above the lowest.", "Its gap is called direct or indirect in the zone of the magnetic cell, which is twice as large as the crystal's primitive cell and folds its bands.", "r²SCAN+rVV10 can choose the wrong magnetic order, or give one to a crystal that really has none.", "The moment on Ce is the spin alone, without the orbital moment, which opposes the spin and is usually larger."], "caution": "Some of these results are doubtful; see the notes after them.", "values": {"formation_energy_eV_per_atom": -2.085, "energy_above_hull_meV_per_atom": 11, "cohesive_energy_eV_per_atom": 5.32, "band_gap_eV": 1.0, "gap_is_direct": true, "least_direct_gap_eV": 1.0, "density_g_per_cm3": 4.05, "volume_Å3_per_atom": 25.32, "magnetic_order": "antiferromagnetic", "kind_of_order_is_decided_in_this_method": true, "net_moment_μB_per_formula_unit": 0.0, "dimensions_of_bonding": 3, "is_polar": false, "nearest_neighbours_Å": {"Al–S": 2.22, "Ce–S": 2.87, "Ba–S": 3.09}, "neighbours": {"Ba": "8 S at 3.09 to 3.47 Å", "Ce": "8 S (6 at 2.87 to 2.96 and 2 at 3.54 Å) and 2 Al at 3.45 and 3.50 Å [1 more S at 4.10 Å]", "Al": "4 S (1 at 2.22 and 3 at 2.23 Å) [AlS₄ tetrahedron, angles 99 to 113°]", "S1": "1 Al at 2.23 Å, 1 Ce at 2.90 Å and 3 Ba (1 at 3.13 and 2 at 3.47 Å)", "S2": "1 Al at 2.22 Å, 3 Ce (1 at 2.87 and 2 at 3.54 Å) and 1 Ba at 3.09 Å", "S3": "1 Al at 2.23 Å, 2 Ce at 2.93 and 2.96 Å and 2 Ba at 3.26 and 3.30 Å"}, "shortest_distances_of_other_pairs_Å": {"Ba–Al": 3.8}, "lowest_mixture_of_other_formulas": [{"formula": "Ba2Al2S5", "space_group": "C2/c", "share_of_atoms": 0.643, "formation_energy_eV_per_atom": -1.918, "structure_is_by_analogy": true}, {"formula": "Ce2S3", "space_group": "Pnma", "share_of_atoms": 0.357, "formation_energy_eV_per_atom": -2.417, "structure_is_from": "the Materials Project"}], "energy_above_that_mixture_meV_per_atom": 11}, "structure": {"cell": {"a": 6.617, "b": 6.629, "c": 8.496, "beta": 108}, "sites": [["Ba", "2e", 0.2355, 0.25, 0.4339], ["Ce", "2e", 0.2727, 0.25, 0.9467], ["Al", "2e", 0.7242, 0.25, 0.8142], ["S", "2e", 0.9197, 0.25, 0.643], ["S", "2e", 0.9227, 0.25, 0.0782], ["S", "4f", 0.4948, 0.5061, 0.7677]], "relaxed_in": "r²SCAN+rVV10", "before_relaxation": {"source": "a calculated one from the Alexandria database", "space_group": "P2_1/m", "cell": {"a": 6.673, "b": 6.704, "c": 8.563, "beta": 107.71}, "sites": [["Ba", "2e", 0.236, 0.25, 0.4338], ["Ce", "2e", 0.2762, 0.25, 0.9477], ["Al", "2e", 0.7295, 0.25, 0.818], ["S", "2e", 0.9249, 0.25, 0.6468], ["S", "2e", 0.9299, 0.25, 0.0792], ["S", "4f", 0.4991, 0.5045, 0.7717]]}}, "notes_on_the_results": {"notes": ["Through its 8 S, Ba shares faces with 2 Ce, edges with 4 Ba, 2 Ce and 3 Al, and corners with 2 Ba, 4 Ce and 2 Al. Through its 8 S, Ce shares faces with 2 Ba, edges with 2 Ba, 4 Ce and 4 Al, and corners with 4 Ba and 2 Ce. Through its 4 S, Al shares edges with 3 Ba and 4 Ce, and corners with 2 Ba.", "Beside the open 4f shell of trivalent Ce, the gap in r²SCAN+rVV10 usually opens at the 4f levels, and one of this size was typically a third of HSE06's in our tests."]}, "run_times": {"relaxation_and_ground_state": ["The learned potential PET-MAD, first guess at the structure, which DFT may not use (14 atoms): 11 s on 4 vCPUs (AMD EPYC).", "r²SCAN+rVV10 single point (14 atoms, 24 k-points, spin-polarised): 40 s on 4 vCPUs (AMD EPYC).", "r²SCAN+rVV10 single point, 14 runs (spin-polarised): from 19 s (14 atoms, 36 k-points, light settings) to 96 s (28 atoms, 18 k-points, light settings) on 16 vCPUs, summing to 9.5 min.", "r²SCAN+rVV10 relaxation (14 atoms, 60 k-points, spin-polarised, 6 steps): 3.6 min on 16 vCPUs (Intel Xeon).", "r²SCAN+rVV10 single point (14 atoms, 36 k-points, light settings): 34 s on 4 vCPUs (Intel Xeon).", "r²SCAN+rVV10 single point, 3 runs (28 atoms, spin-polarised): from 11 s (20 k-points, light settings) to 99 s (63 k-points) on 16 vCPUs, summing to 2.3 min.", "r²SCAN+rVV10 single point with band energies, 2 runs (28 atoms, 63 k-points, spin-polarised): 2.2 min (bands at 140 k-points) and 2.8 min (bands at 112 k-points) on 16 vCPUs (Intel Xeon).", "Together these used 5.5 vCPU-hours."]}}